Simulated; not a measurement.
{"formula": "Ca3In2Br8", "space_group": "C2/m", "property": "relaxed structure and formation energy", "method": {"name": "r²SCAN+rVV10", "program": "dft"}, "notes": ["A learned potential took the relaxation's first steps, and DFT finished it. No distortion of lower symmetry was looked for, except any that an order of spins or orbitals brings, so the crystal may be unstable against one.", "The hull is built from a list of measured and predicted phases of these elements, in the same method. Most of those were relaxed by a learned potential and then loosely by DFT, which in a few left the potential's cell as it was.", "A label such as Ca1 counts that element's sites, in the structure's order.", "The formation energy is relative to fcc Ca, fcc In and solid Br₂.", "Our list of phases has no other structure of this formula, so none was compared.", "The gap of a halide in r²SCAN+rVV10 is typically 25 to 35% too narrow, by our tests."], "structure": {"cell": {"a": 15.843, "b": 8.438, "c": 7.337, "beta": 108.14}, "sites": [["Ca", "2a", 0, 0, 0], ["Ca", "4h", 0, 0.258, 0.5], ["In", "4i", 0.2697, 0, 0.839], ["Br", "4i", 0.1044, 0, 0.4034], ["Br", "4i", 0.3843, 0, 0.5523], ["Br", "8j", 0.1065, 0.2374, 0.898]], "relaxed_in": "r²SCAN+rVV10", "before_relaxation": {"source": "a calculated one from the Alexandria database", "space_group": "C2/m", "cell": {"a": 16.101, "b": 8.67, "c": 7.472, "beta": 108.22}, "sites": [["Ca", "2a", 0, 0, 0], ["Ca", "4h", 0, 0.2573, 0.5], ["In", "4i", 0.2727, 0, 0.8426], ["Br", "4i", 0.102, 0, 0.4027], ["Br", "4i", 0.3889, 0, 0.5575], ["Br", "8j", 0.1074, 0.2304, 0.8947]]}}, "values": {"formation_energy_eV_per_atom": -1.782, "energy_above_hull_meV_per_atom": 40, "cohesive_energy_eV_per_atom": 3.61, "band_gap_eV": 3.78, "gap_is_direct": false, "least_direct_gap_eV": 3.8, "density_g_per_cm3": 3.52, "volume_Å3_per_atom": 35.85, "magnetic_order": "none", "dimensions_of_bonding": 3, "is_polar": false, "nearest_neighbours_Å": {"Ca–Br": 2.85, "In–Br": 3.18}, "neighbours": {"Ca1": "6 Br (4 at 2.87 and 2 at 2.91 Å) [CaBr₆ octahedron, angles 86 to 94°]", "Ca2": "6 Br (2 at 2.85, 2 at 2.89 and 2 at 2.95 Å) [CaBr₆ octahedron, angles 85 to 96°]", "In": "6 Br (3 at 3.18, 2 at 3.40 and 1 at 3.44 Å) [InBr₆ trigonal prism]", "Br1": "3 Ca (1 at 2.91 and 2 at 2.95 Å) and 1 In at 3.44 Å", "Br2": "2 Ca at 2.85 Å (92° apart) and 1 In at 3.18 Å", "Br3": "2 Ca at 2.87 and 2.89 Å (96° apart) and 2 In at 3.18 and 3.40 Å"}, "lowest_mixture_of_other_formulas": [{"formula": "CaInBr3", "space_group": "Cmcm", "share_of_atoms": 0.769, "formation_energy_eV_per_atom": -1.678, "structure_is_from": "the Materials Project"}, {"formula": "CaBr2", "space_group": "R-3m", "share_of_atoms": 0.231, "formation_energy_eV_per_atom": -2.298, "structure_is_from": "Alexandria"}], "energy_above_that_mixture_meV_per_atom": 40}, "notes_on_the_results": {"notes": ["Through its 6 Br, Ca1 shares edges with 4 Ca and 2 In, and corners with 6 In. Through its 6 Br, Ca2 shares edges with 4 Ca and 2 In, and corners with 4 In. Through its 6 Br, In shares edges with 3 Ca and 2 In, and corners with 7 Ca.", "The CaBr₂ in the mixture lies 7 meV per atom below a measured form, which is in space group Pnnm (COD 4031227).", "No moments survive from a start with parallel spins.", "The band gap is indirect, from a point near k = (1, 0.31, 0) to the zone-boundary point k = (1, 0, 0). At their nearest, the two edges' k-points lie 0.23 Å⁻¹ apart. The least direct gap lies at the zone-boundary point k = (1, 0, 0). Here k is in the reciprocal axes of the conventional cell."], "on_the_method": {"known_error": "On compounds with a large volume per atom in our tests, it missed measured formation enthalpies by 0.06 eV per atom and volumes by 1.7% on average. Its competing phases and elements may have used any of our builds. Put on one zero, their energies agreed within 0.13 meV per atom in nine of ten, but about one magnetic run in fifty ended in another state."}}, "run_times": {"relaxation_and_ground_state": ["The learned potential PET-MAD, first guess at the structure, which DFT may not use (13 atoms): 16 s on 4 vCPUs (AMD EPYC).", "r²SCAN+rVV10 single point (13 atoms, 24 k-points, spin-polarised): 15 s on 4 vCPUs (AMD EPYC).", "r²SCAN+rVV10 relaxation, 2 runs (13 atoms): 8 s (24 k-points, 7 steps) and 12 s (100 k-points, 2 steps) on 16 vCPUs.", "r²SCAN+rVV10 single point with band energies, 2 runs (13 atoms, 24 k-points): 5 s (bands at 29 k-points) and 14 s (bands at 66 k-points) on 16 vCPUs (AMD EPYC).", "Together these used 12 vCPU-minutes."]}}